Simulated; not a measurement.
{"formula": "Ca4PtAu2", "space_group": "R-3m", "property": "optical response and colour of a metal", "method": {"name": "r²SCAN", "program": "dft", "known_error": "In our tests on 21 metals, its reflectance near 633 nm missed the measured one by 4 percentage points in the median, but by 19 to 28 in copper, TiN and AuAl₂, and in an earlier test by 38 in VN."}, "notes": ["The spectrum is that of independent particles, without local fields or spin–orbit coupling. The free electrons' damping isn't calculated, but taken as 0.1 eV. The transitions between bands are smeared by 0.1 eV, and their lifetimes, which would smooth peaks and dips, are left out.", "A reflectance is a flat surface's at normal incidence, and the colour is that of its mirror reflection in daylight. They and ε are means over polarisations. The film is free-standing and has that mean ε, and the sunlight is AM1.5G. The sphere is far smaller than the wavelength, and a value for a range is a mean over photon energy. The dip is the lowest clear local minimum from 390 to 750 nm, and its place is only rough.", "r²SCAN puts the filled d bands of Au too high, so any transitions from them begin too low, in a true metal by some tenths of an eV.", "The lowest plasmon is taken as the first energy at which ε₁ rises through zero with an ε₂ under 2, or under 5 if that zero is sharp. The strongest peak of energy loss can lie far higher."], "structure": {"cell": {"a": 5.004, "c": 24.967}, "sites": [["Ca", "6c", 0, 0, 0.1224], ["Ca", "6c", 0, 0, 0.3717], ["Pt", "3a", 0, 0, 0], ["Au", "6c", 0, 0, 0.2476]], "relaxed_in": "r²SCAN", "starting_structure": "a calculated one from the Alexandria database"}, "values": {"unscreened_plasma_energy_of_free_electrons_eV": 3.33, "polarisation_of_plasmon_and_onset": "none, as they are those of the mean ε", "lowest_plasmon_eV": 2.44, "interband_onset_eV": null, "width_of_clear_window_above_plasmon_eV": 0.0, "reflectance_percent": {"450 nm": 41, "550 nm": 58, "633 nm": 70, "650 nm": 71}, "permittivity_at_633_nm": {"ε1": -8.2, "ε2": 6.1}, "dip_in_reflectance": {"wavelength_nm": 500, "reflectance_percent": 23}, "interband_ε2": {"0.5 eV": 58, "0.75 eV": 88, "1 eV": 48, "1.25 eV": 23, "1.5 eV": 12, "2 eV": 5.6, "3 eV": 7.7, "5 eV": 4.7}, "plasmonic_quality_−ε1/ε2_at_633_nm": 1.3, "colour_CIELAB": {"L*": 79, "a*": 14, "b*": 18, "C*": 23}, "sunlight_absorbed_by_an_opaque_piece_percent": 35, "daylight_through_a_10_nm_film_percent": 61, "width_of_hyperbolic_range_eV": 0.0, "absorption_of_a_small_sphere_in_water_um2_per_um3": {"400 to 700 nm": 35, "700 to 1350 nm": 4.7}, "mean_interband_ε2_from_800_to_2500_nm": 47}, "ground_state": {"method": "r²SCAN", "program": "dft", "energy_above_hull_meV_per_atom": 65, "magnetic_order": "none"}, "notes_on_the_results": {"notes": ["The mean ε₁ first rises through zero at 0.39 eV, but with an ε₂ of 65 that is too damped to count as a plasmon. The lowest zero that is sharp, or has little loss, is the plasmon at 2.44 eV. By axis, the lowest plasmons are: 2.43 eV (a zero at 0.41 eV is too damped) across c and 2.47 eV (a zero at 0.37 eV is too damped) along c.", "Up to 8 eV, the mean ε₂ of the transitions between bands has local peaks of 89 at 0.8 eV, 9.3 at 2.8 eV, 6.1 at 5.2 eV and 6.0 at 6.2 eV. It is already over 1 at 0.3 eV, the lowest energy that is looked at, so no onset is given. It is over 1 at the plasmon, so no clear window, in which it would stay under 1, opens there.", "At 633 nm, depending on the polarisation, it reflects 70% across c and 68% along c, a contrast of 2 points.", "Between 0.5 and 5 eV, a small sphere of it in water absorbs with its most prominent peak at 3.59 eV, where its cross-section for each volume is 91 μm² per μm³ and ε is −3.0 + 3.7i for the polarisation that absorbs most. The sphere's plasmon needs ε₁ near −3.5 and a small ε₂.", "From 4.08 eV to 4.23 eV, ε₁ is negative for one polarisation and positive for another, and that is the widest of several such stretches. But to count as hyperbolic it has to be larger in size than ε₂ in both, and no such range is 0.05 eV wide. Within that stretch it comes nearest at 4.15 eV, where ε is −0.30 + 2.9i across c and 0.30 + 2.6i along c."]}, "run_times": {"this_property": ["r²SCAN single point with independent-particle optics (7 atoms, 392 k-points, 126 bands, k·p interpolation between the k-points): 97 s on 4 vCPUs (Intel Xeon)."]}}